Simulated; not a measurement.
{"property": "core-level binding energies and their shifts (XPS)", "molecule": "WO2Cl2", "molecule_name": "dichlorodioxotungsten", "structure_from": "One conformer of a single free molecule, which r²SCAN+rVV10 in our DFT code relaxed from the learned potential OrbMol's. Some such vapours are largely dimers, and some of these compounds may never have been made.", "series": ["Core levels of compounds of W, as free molecules, changing the ligands", "Core levels of the compounds MO2Cl2, as free molecules, changing the central atom M"], "definition": "A binding energy is the energy that takes one electron out of that atom's core shell, with the other electrons relaxed and the nuclei held, as in the main line of an X-ray photoelectron spectrum (XPS). It counts from the vacuum level. A shift is this line less the other, so that a positive one is a higher binding energy. Its initial-state part is the change in the depth of the shell's Kohn–Sham level without a hole, and its final-state part is the rest, which is negative where the hole is better screened. Satellites, multiplets and vibrations are left out.", "method": "Plane-wave PAW DFT in VASP 6.6.1, in r²SCAN, HSE06, RPBE and PBEsol, all on that one structure, with a cutoff of 450 eV, real-space projectors, Gaussian smearing of 0.05 eV and a cube 14 Å wide, with the Coulomb kernel cut off. The PAW files are W_sv_GW, O and Cl_GW. Each energy is the difference of two self-consistent total energies, with and without the hole (ΔSCF). The hole is spherical and has no spin, and the rest of the core is frozen. The runs have no spin. The electron leaves the molecule. With a hole the bands' fillings are held, with few or no empty bands, so VASP's warnings of too few bands and of their order are expected. The energy is minimised until a step gains under 3 meV, or for at most 40 steps (twice, if those still gain over 30), in PBEsol from the ground state's orbitals, and then in each other functional from the last one's. That aims at the state which grows out of the ground state, though where the hole pulls an empty level down, electrons can drift into it. Charges are Bader's, from critic2, and count the hole's own. They're only a rough guide to a shift, since a hole makes its atom's basin swell, and the border between two atoms of one element moves easily.", "scale": "The calculation gives only differences, so each functional is made to match one measured line of each element, which no shift depends on: W 4f7/2 at 31.4 eV from the Fermi level in tungsten (as given by the X-Ray Data Booklet), with HSE06 made to match r²SCAN on a smaller cell of it; O 1s at 539.9 eV in H2O gas (as given by Ozaki et al., 2016); Cl 2p3/2 at 207.39 eV in HCl gas (as given by Beach, 1985).", "known_errors": "Our lab check was on free molecules. r²SCAN missed 90 measured shifts between two gases or two atoms of one by 0.14 eV on average, or 7% of their mean size (HSE06 by 0.16 eV, RPBE by 0.21 eV and PBEsol by 0.17 eV), and by 0.8 at most, and had the right sign in 86 of the 86 of 0.2 eV or more. That met our own marks. It didn't cover all of this molecule's elements. A transition metal's own line in a compound is less sure: r²SCAN missed 6 measured shifts of Ti, Cr, Fe and Co between gases by 0.45 eV on average, or 18% (HSE06 by 0.30 eV). The scale of W is set in a metallic crystal, and carries over to other materials less well. On such scales r²SCAN's binding energies of gases were off from measurements by -0.1 to +0.1 eV for Sn, -1.2 to -0.3 eV for Ti, -1.1 to -0.3 eV for Cr, +0.3 to +0.4 eV for Fe and +0.2 to +0.9 eV for Co (at most 0.3%), and no other element was tested. A distance between such a line and another element's has that error too, and shifts between like compounds should be surer. On the molecules by which we chose the PAW files, r²SCAN's shifts differed on average from those of all-electron PySCF, whose whole core relaxes, by 0.07 eV for W (1%; 4 molecules; 0.03 eV in the final-state part alone), 0.03 eV for O (2%; 8 molecules; 0.05 eV in the final-state part alone) and 0.09 eV for Cl (3%; 7 molecules; 0.03 eV in the final-state part alone). A line also depends on its structure: bonds 0.02 Å shorter moved one molecule's Hf 4f by 0.22 eV.", "second_code": "PySCF repeated the shifts on the same structures, also with a spherical hole that has no spin, but always in the line's own shell, and with the whole core relaxed. Its r²SCAN has all electrons, scalar relativity (X2C), and Dyall's triple-zeta basis, with its core functions on the hole's atom. That missed 84 of our check's measured shifts by 0.14 eV on average, or 7%, where VASP's r²SCAN missed them by 0.13.", "lines": [{"line": "W 4f7/2", "atom": "W1", "which_is": "W bonded to 2 O and 2 Cl", "atoms_like_it_with_itself": 1, "bond_lengths_ang": {"O": [1.7, 1.7], "Cl": [2.24, 2.24]}, "binding_energy_eV": {"HSE06": 42.55, "RPBE": 41.9, "PBEsol": 41.93}, "shifts": [{"from": "free WF6's W bonded to 6 F", "eV": {"HSE06": -3.89, "RPBE": -3.28, "PBEsol": -3.25}, "initial-state_part_in_r²SCAN_eV": -3.13, "final-state_part_in_r²SCAN_eV": -0.42}], "that_shift_in_PySCF": {"eV": {"r²SCAN": -3.4}}, "in_r²SCAN": {"bader_charge_without_and_with_the_hole_e": [2.59, 2.42]}}, {"line": "O 1s", "atom": "O2", "which_is": "O bonded to W", "atoms_like_it_with_itself": 2, "bond_lengths_ang": {"W": [1.7]}, "binding_energy_eV": {"r²SCAN": 538.13, "HSE06": 538.16, "RPBE": 537.99, "PBEsol": 538.22}, "shifts": [{"from": "free H2O's O bonded to 2 H", "eV": {"r²SCAN": -1.77, "HSE06": -1.74, "RPBE": -1.91, "PBEsol": -1.68}, "initial-state_part_in_r²SCAN_eV": 1.22, "final-state_part_in_r²SCAN_eV": -2.99}], "that_shift_in_PySCF": {"eV": {"r²SCAN": -1.74}}, "in_r²SCAN": {"bader_charge_without_and_with_the_hole_e": [-0.81, -0.49]}}, {"line": "Cl 2p3/2", "atom": "Cl3", "which_is": "Cl bonded to W", "atoms_like_it_with_itself": 2, "bond_lengths_ang": {"W": [2.24]}, "binding_energy_eV": {"r²SCAN": 206.87, "HSE06": 206.92, "RPBE": 206.75, "PBEsol": 206.88}, "shifts": [{"from": "free HCl's Cl bonded to H", "eV": {"r²SCAN": -0.52, "HSE06": -0.47, "RPBE": -0.64, "PBEsol": -0.51}, "initial-state_part_in_r²SCAN_eV": 0.87, "final-state_part_in_r²SCAN_eV": -1.39}], "that_shift_in_PySCF": {"eV": {"r²SCAN": -0.49}}, "in_r²SCAN": {"bader_charge_without_and_with_the_hole_e": [-0.48, 0.17]}}], "agreement_of_the_functionals": {"shifts_whose_sign_they_agree_on": 3, "shifts_whose_sign_they_disagree_on": 0, "their_mean_span": "0.35 eV, or 18% of the shifts' mean size"}, "structure": {"about": "In Å. The atoms with lines are numbered.", "atoms": ["W1 0.00 0.00 0.00", "O2 -0.89 0.40 1.38", "Cl3 -0.83 -1.88 -0.90", "O -0.21 1.28 -1.09", "Cl 2.17 -0.15 0.55"]}, "run_times": ["a molecule's ground state and core hole in PySCF, in r²SCAN, 3 runs (5 atoms): 84 to 100 s each on 16 vCPUs (AMD EPYC, Intel Xeon)."]}